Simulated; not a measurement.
{"formula": "YAgAu4", "space_group": "P6/mmm", "property": "relaxed structure and formation energy", "method": {"name": "r²SCAN", "program": "dft", "known_error": "On alloys and other crystals with few anions or none in our tests, it missed measured formation enthalpies by 0.05 eV per atom and volumes by 1.5% on average. Its competing phases and elements may have used any of our builds. Put on one zero, their energies agreed within 0.13 meV per atom in nine of ten, but about one magnetic run in fifty ended in another state."}, "notes": ["A learned potential took the relaxation's first steps, and DFT finished it. No distortion of lower symmetry was looked for, except any that an order of spins or orbitals brings, so the crystal may be unstable against one.", "The values with spin–orbit coupling rest on a further run, with no atom moved. All the others leave it out.", "The hull is built from a list of measured and predicted phases of these elements, in the same method. Most of those were relaxed by a learned potential and then loosely by DFT, which in a few left the potential's cell as it was.", "In our tests the cohesive energies of 22 transition metals missed by 0.4 eV per atom on average, and a compound carries its elements' errors in proportion.", "The states at the Fermi level are averaged over about 0.1 eV.", "The formation energy is relative to hcp Y (ferromagnetic in r²SCAN, unlike the real metal; the moments lower that metal by about 40 meV per Y atom), fcc Ag and fcc Au.", "Our list of phases has no other structure of this formula, so none was compared."], "structure": {"cell": {"a": 4.699, "c": 6.183}, "sites": [["Y", "1a", 0, 0, 0], ["Ag", "1b", 0, 0, 0.5], ["Au", "4h", "1/3", "2/3", 0.2625]], "relaxed_in": "r²SCAN", "before_relaxation": {"source": "a calculated one from the Alexandria database", "space_group": "P6/mmm", "cell": {"a": 4.747, "c": 6.202}, "sites": [["Y", "1a", 0, 0, 0], ["Ag", "1b", 0, 0, 0.5], ["Au", "4h", "1/3", "2/3", 0.2618]]}}, "values": {"formation_energy_eV_per_atom": -0.459, "energy_above_hull_meV_per_atom": 74, "cohesive_energy_eV_per_atom": 3.91, "band_gap_eV": 0.0, "states_at_fermi_level_per_eV_per_atom": 0.37, "unenhanced_sommerfeld_coefficient_mJ_per_K2_per_mol_of_atoms": 0.88, "density_g_per_cm3": 13.83, "volume_Å3_per_atom": 19.7, "magnetic_order": "none", "formation_energy_with_spin_orbit_eV_per_atom": -0.463, "band_gap_with_spin_orbit_eV": 0.0, "states_at_fermi_level_with_spin_orbit_per_eV_per_atom": 0.38, "dimensions_of_bonding": 3, "is_polar": false, "nearest_neighbours_Å": {"Au–Au": 2.71, "Ag–Au": 3.08, "Y–Ag": 3.09}, "neighbours": {"Y": "2 Ag at 3.09 Å and 12 Au at 3.16 Å", "Ag": "12 Au at 3.08 Å and 2 Y at 3.09 Å", "Au": "5 Au (3 at 2.71, 1 at 2.94 and 1 at 3.25 Å), 3 Ag at 3.08 Å and 3 Y at 3.16 Å"}, "lowest_mixture_of_other_formulas": [{"formula": "YAu3", "space_group": "Pmmn", "share_of_atoms": 0.667, "formation_energy_eV_per_atom": -0.759, "structure_is_from": "the Materials Project"}, {"formula": "AgAu", "space_group": "P4/mmm", "share_of_atoms": 0.333, "formation_energy_eV_per_atom": -0.079, "structure_is_by_analogy": true}], "energy_above_that_mixture_meV_per_atom": 74}, "notes_on_the_results": {"notes": ["No lower state came from starting with parallel or opposed spins."]}, "run_times": {"relaxation_and_ground_state": ["The learned potential PET-MAD, first guess at the structure, which DFT may not use (6 atoms): 11 s on 4 vCPUs (Intel Xeon).", "r²SCAN single point, 7 runs: from 6 s (6 atoms, 384 k-points, light settings) to 15 s (12 atoms, 192 k-points, spin-polarised, light settings) on 4 vCPUs (AMD EPYC), summing to 66 s.", "r²SCAN single point, 2 runs (12 atoms, 192 k-points, spin-polarised, light settings): 10 s each on 16 vCPUs (AMD EPYC).", "r²SCAN relaxation (6 atoms, 384 k-points, 5 steps): 12 s on 4 vCPUs (AMD EPYC).", "r²SCAN single point with band energies (6 atoms, 567 k-points, bands at 162 k-points): 15 s on 4 vCPUs (AMD EPYC).", "r²SCAN single point with density of states (6 atoms, 180 k-points, 1,440-point k-mesh for the density of states): 11 s on 4 vCPUs (AMD EPYC).", "r²SCAN+SOC single point with density of states (6 atoms, 180 k-points, 1,440-point k-mesh for the density of states): 10 s on 16 vCPUs (AMD EPYC).", "Together these used 16 vCPU-minutes."]}}